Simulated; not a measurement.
{"formula": "Y2O3", "space_group": "P-3m1", "property": "orbital make-up of the electronic states", "method": {"name": "r²SCAN, with Löwdin's projections of the states", "program": "our DFT code", "known_error": "In our tests on 61 crystals, our DFT code and VASP agreed within 0.05 eV on a centre and 1 point on a share nine times in ten, but another choice of orbitals often changes a share by 10 to 60% of itself, and typically moves a centre by 0.1 eV, or by 0.3 for an early metal's d and 0.7 for a metal's p."}, "notes": ["Our DFT code projects the states on free atoms' orbitals, made orthogonal by Löwdin's method, and our own script averages over energy, so counts and shares are approximate.", "A shell's centre is the mean energy of the middle 80% of its filled states, over all its element's atoms, and its marks are the means around their 10% and 90% points. Its count includes its share of the bonds, so a formally empty shell has one too.", "What a shell has below the lowest energy that is counted, as in the 2s bands of N, O and F, is left out, so its count can be short.", "Energies are from the valence-band top, and states are counted down to −12 eV. A shell may have gaps between its marks, so its centre is a mean and needn't be a level. Weight in a distant band can pull a mark far out, and the centre too.", "The shares of the highest filled and the lowest empty state are means over any states that are degenerate with them. Those within 0.3 eV can differ, since a flatter band nearby can outweigh that state.", "The rest of the states lies in shells that aren't named, such as most elements' outer s, or in no orbital, as between the atoms. Most metals' empty p shells aren't projected on, so their neighbours' counts and shares take in part of that weight.", "The d shell of Y is wide enough to take in part of the neighbours' states, so its weight in the filled states can be too high.", "The remaining notes are on the crystal's structure and ground state.", "The gap in r²SCAN is typically 20 to 30% too narrow, by our tests."], "caution": "The crystal's structure or ground state is in some doubt; see the notes after the results.", "values": {"filled_shells": {"Y 4d": {"electrons_per_atom": 1.2, "centre_eV": -2.35, "lower_mark_eV": -3.3, "upper_mark_eV": -1.0}, "O 2p": {"electrons_per_atom": 4.9, "centre_eV": -1.71, "lower_mark_eV": -3.0, "upper_mark_eV": -0.5}}, "shares_within_0.3_eV_of_the_valence_band_top_percent": {"O 2p": 95, "Y 4d": 3, "the rest": 2}, "shares_within_0.3_eV_of_the_conduction_band_bottom_percent": {"Y 4d": 85, "O 2p": 13, "the rest": 2}, "shares_of_the_highest_filled_state_percent": {"O 2p": 97, "Y 4d": 1, "the rest": 2}, "shares_of_the_lowest_empty_state_percent": {"Y 4d": 87, "O 2p": 10, "the rest": 3}}, "structure": {"cell": {"a": 3.655, "c": 5.847}, "sites": [["Y", "2d", "1/3", "2/3", 0.2492], ["O", "1a", 0, 0, 0], ["O", "2d", "1/3", "2/3", 0.6467]], "relaxed_in": "r²SCAN", "starting_structure": "a calculated one from the Open Quantum Materials Database"}, "ground_state": {"method": "r²SCAN", "program": "our DFT code", "energy_above_hull_meV_per_atom": 55, "magnetic_order": "none"}, "notes_on_the_results": {"notes": ["The remaining notes are on the crystal's structure and ground state.", "The crystal lies 55 meV per atom above another structure of this formula, a measured one (COD 1513300) in space group Ia-3."]}, "run_times": {"this_property": ["Our DFT code, r²SCAN single point with density of states (5 atoms, 320 k-points, 3,240-point k-mesh for the density of states): 15 s on 4 vCPUs (Intel Xeon)."]}}